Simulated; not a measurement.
{"formula": "ScOBr", "space_group": "Pmmn", "property": "band gap", "method": {"name": "HSE06, without phonons or spin–orbit coupling, but for the values that name the coupling", "program": "dft"}, "notes": ["HSE06's band edges were sought on its k-mesh, at points where the ground state's bands lie at or near their edges, and where its own levels pointed to a narrower gap. So a place that symmetry doesn't fix is usually taken from those bands, and is only rough.", "Coordinates of k are in the reciprocal axes of the conventional cell."], "caution": "The crystal's structure or ground state is in some doubt; see the notes after the results.", "values": {"band_gap_eV": 4.81, "gap_type": "indirect", "valence_top_at": "near k = (0.41, 0, 0)", "conduction_bottom_at": "Γ", "least_direct_gap_eV": 4.9, "least_direct_gap_at": "Γ", "band_gap_with_spin_orbit_eV": 4.79}, "structure": {"origin_choice": 2, "cell": {"a": 3.547, "b": 3.936, "c": 8.656}, "sites": [["Sc", "2a", 0.25, 0.25, 0.1066], ["O", "2b", 0.25, 0.75, 0.0319], ["Br", "2b", 0.25, 0.75, 0.6654]], "relaxed_in": "r²SCAN+rVV10", "starting_structure": "a measured one from the Crystallography Open Database"}, "ground_state": {"method": "r²SCAN+rVV10", "program": "dft", "energy_above_hull_meV_per_atom": 0, "band_gap_eV": 3.76, "magnetic_order": "none"}, "notes_on_the_results": {"notes": ["The gap with spin–orbit coupling is HSE06's, less the 0.02 eV that the coupling takes from the gap in r²SCAN on this structure.", "The remaining notes are on the crystal's structure and ground state.", "Learned potentials relaxed some other structures of this formula and put them higher, and DFT didn't calculate them, so one may still be lower."], "on_the_method": {"known_error": "In our tests on crystals other than halides to which it gave 4 to 6 eV, HSE06 missed 14 measured band gaps by 0.4 eV on average, nearly always too narrow, and 28 edges of absorption by as much, either way."}}, "run_times": {"this_property": ["HSE06 single point with band energies (6 atoms, 64 k-points, bands at 1 k-point): 11 s on 16 vCPUs (AMD EPYC).", "r²SCAN single point, 2 runs (6 atoms): 5 s (80 k-points) and 8 s (336 k-points) on 4 vCPUs (AMD EPYC).", "r²SCAN single point with band energies, 2 runs (6 atoms, 80 k-points): 5 s (bands at 11 k-points) and 10 s (bands at 121 k-points) on 4 vCPUs (AMD EPYC).", "r²SCAN+SOC single point with band energies (6 atoms, 80 k-points, with a search for the band edges over many further k-points): 6 s on 16 vCPUs (AMD EPYC).", "Together these used 6.4 vCPU-minutes.", "Of these, the runs added for a study of the band edges with spin–orbit coupling (methods run: r²SCAN, r²SCAN+SOC) used 3.5 vCPU-minutes.", "A calculation may also rest on runs that weren't added for it."]}}